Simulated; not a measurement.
{"formula": "Tl2Cu2SeS3", "space_group": "C2", "property": "band gap", "method": {"name": "HSE06, without phonons or spin–orbit coupling, but for the values that name the coupling", "program": "dft", "known_error": "In our tests HSE06 closed several narrow gaps, of up to 0.3 eV, and an optical one of 0.75 eV. A zero can also be false where the real crystal has a lower symmetry."}, "notes": ["The calculation keeps the crystal's symmetry, so it could miss a gap that needs orbitals or charges to order, or atoms to pair.", "The remaining notes are on the crystal's structure and ground state.", "r²SCAN puts Cu's and Ag's filled d levels too high, so such a compound's gap is typically 0.6 to 1.1 eV too narrow, and can close."], "values": {"band_gap_eV": 0.0, "band_gap_with_spin_orbit_eV": 0.0}, "structure": {"cell": {"a": 12.723, "b": 5.685, "c": 5.696, "beta": 116.31}, "sites": [["Tl", "4c", 0.1258, 0, 0.8721], ["Cu", "4c", 0.1322, 0.5177, 0.3973], ["Se", "2a", 0, 0.3089, 0], ["S", "2b", 0, 0.7097, 0.5], ["S", "4c", 0.2498, 0.2569, 0.7058]], "relaxed_in": "r²SCAN", "starting_structure": "a calculated one from the Open Quantum Materials Database"}, "ground_state": {"method": "r²SCAN", "program": "dft", "energy_above_hull_meV_per_atom": 17, "band_gap_eV": 0.0, "band_gap_with_spin_orbit_eV": 0.0, "magnetic_order": "none"}, "notes_on_the_results": {"notes": ["The bands touch, cross or nearly do, so any gap is under 0.05 eV.", "The band edges aren't followed once the gap has closed, so how far the bands overlap or have crossed is unknown.", "When HSE06 is made self-consistent with spin–orbit coupling, any gap is still under 0.05 eV."]}, "run_times": {"this_property": ["HSE06 single point with band energies (8 atoms, 75 k-points, bands at 4 k-points): 26 s on 16 vCPUs (Intel Xeon).", "HSE06 single point (8 atoms, 75 k-points): 15 s on 16 vCPUs (Intel Xeon).", "HSE06+SOC single point with band energies (8 atoms, 75 k-points, bands at 2 k-points): 1.9 min on 16 vCPUs (AMD EPYC).", "Together these used 41 vCPU-minutes."]}}